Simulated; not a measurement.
{"formula": "C3H3N3O2", "space_group": "P2_1/c", "property": "Bader charges", "method": {"name": "r²SCAN+rVV10, with Bader's analysis of the density", "program": "our DFT code", "known_error": "In our tests on over 100 crystals, our DFT code's and VASP's mean charges of an element differed by 0.01 e in the median, and by about 0.3 e at most, in perchlorates, where our DFT code's match a calculation with all the electrons."}, "notes": ["Sites are numbered by element in the order of the structure's list, and are given only where an element's atoms differ by 0.05 e or more.", "A Bader charge is not an oxidation state: in a salt it's usually smaller, and in an alloy it also counts how the atoms share the space.", "Our own script averages the atoms' charges, and gives any maximum of the density on a bond between two like atoms of a non-metal or metalloid to those atoms.", "The remaining notes are on the crystal's structure and ground state.", "In a crystal of molecules, the gap in r²SCAN+rVV10 was typically 35 to 45% narrower than by G₀W₀ in our tests."], "values": {"mean_charges_e": {"C": 0.81, "H": 0.31, "O": -0.51, "N": -0.78}, "charges_of_unlike_sites_e": {"C1": 1.09, "C2": 0.85, "C3": 0.5, "H1": 0.55, "H2": 0.18, "H3": 0.19, "N1": -1.27, "N2": -1.35, "N3": 0.28}, "mean_basin_volumes_Å3": {"C": 8.4, "H": 3.9, "O": 15.9, "N": 11.6}}, "structure": {"cell": {"a": 6.812, "b": 9.838, "c": 6.914, "beta": 116.66}, "sites": [["C", "4e", 0.0452, 0.0974, 0.3015], ["C", "4e", 0.2439, 0.6653, 0.4658], ["C", "4e", 0.253, 0.5252, 0.4773], ["H", "4e", 0.0186, 0.1165, 0.7636], ["H", "4e", 0.2005, 0.0923, 0.4444], ["H", "4e", 0.37, 0.0433, 0.0941], ["O", "4e", 0.3653, 0.6197, 0.0726], ["O", "4e", 0.4345, 0.2115, 0.7386], ["N", "4e", 0.0586, 0.7095, 0.293], ["N", "4e", 0.0679, 0.0155, 0.8049], ["N", "4e", 0.4004, 0.7423, 0.1077]], "relaxed_in": "r²SCAN+rVV10", "starting_structure": "a measured one from the Crystallography Open Database"}, "ground_state": {"method": "r²SCAN+rVV10", "program": "our DFT code", "energy_above_hull_meV_per_atom": 448, "magnetic_order": "none"}, "notes_on_the_results": {"notes": ["The remaining notes are on the crystal's structure and ground state.", "Its volume ends 6% smaller than in the measured structure from which it began. The calculation leaves out thermal and zero-point expansion.", "Another structure of this formula, in space group P2_1/c too, made of separate C₃H₃O₂N₃ molecules whose atoms are bonded differently, lies 78 meV per atom below the crystal."]}, "run_times": {"this_property": ["Our DFT code, r²SCAN+rVV10 single point with Bader charges (44 atoms, 90 k-points): 27 s on 16 vCPUs (Intel Xeon)."]}}